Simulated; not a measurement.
{"formula": "NbIrSi", "space_group": "Pnma", "property": "relaxed structure and formation energy", "method": {"name": "r²SCAN", "program": "dft", "known_error": "On alloys and other crystals with few anions or none in our tests, it missed measured formation enthalpies by 0.05 eV per atom and volumes by 1.5% on average."}, "notes": ["A learned potential took the relaxation's first steps, and DFT finished it. No distortion of lower symmetry was looked for, except any that an order of spins or orbitals brings, so the crystal may be unstable against one.", "The values with spin–orbit coupling rest on a further run, with no atom moved. All the others leave it out.", "The hull is built from a list of measured and predicted phases of these elements, in the same method. Most of those were relaxed by a learned potential and then loosely by DFT, which in a few left the potential's cell as it was.", "In our tests the cohesive energies of 22 transition metals missed by 0.4 eV per atom on average, and a compound carries its elements' errors in proportion.", "The states at the Fermi level are averaged over about 0.1 eV.", "The formation energy is relative to bcc Nb, fcc Ir and diamond Si.", "Our list of phases has no other structure of this formula, so none was compared."], "structure": {"cell": {"a": 6.436, "b": 3.788, "c": 7.282}, "sites": [["Nb", "4c", 0.0237, 0.25, 0.1719], ["Ir", "4c", 0.1453, 0.25, 0.564], ["Si", "4c", 0.2703, 0.25, 0.8757]], "relaxed_in": "r²SCAN", "before_relaxation": {"source": "a measured one from the Crystallography Open Database", "space_group": "Pnma", "cell": {"a": 6.413, "b": 3.795, "c": 7.277}, "sites": [["Nb", "4c", 0.024, 0.25, 0.1723], ["Ir", "4c", 0.1457, 0.25, 0.5631], ["Si", "4c", 0.2704, 0.25, 0.8745]]}}, "values": {"formation_energy_eV_per_atom": -0.933, "energy_above_hull_meV_per_atom": 0, "cohesive_energy_eV_per_atom": 7.01, "band_gap_eV": 0.0, "states_at_fermi_level_per_eV_per_atom": 0.19, "unenhanced_sommerfeld_coefficient_mJ_per_K2_per_mol_of_atoms": 0.45, "density_g_per_cm3": 11.72, "volume_Å3_per_atom": 14.8, "magnetic_order": "none", "formation_energy_with_spin_orbit_eV_per_atom": -0.924, "band_gap_with_spin_orbit_eV": 0.0, "states_at_fermi_level_with_spin_orbit_per_eV_per_atom": 0.2, "dimensions_of_bonding": 3, "is_polar": false, "nearest_neighbours_Å": {"Ir–Si": 2.4, "Nb–Si": 2.68}, "neighbours": {"Nb": "5 Si (1 at 2.68, 2 at 2.70 and 2 at 2.75 Å), 6 Ir (2 at 2.91, 3 at 2.96 and 1 at 2.98 Å) and 4 Nb (2 at 3.15 and 2 at 3.41 Å)", "Ir": "4 Si (2 at 2.40, 1 at 2.41 and 1 at 2.45 Å), 2 Ir at 2.82 Å and 6 Nb (2 at 2.91, 3 at 2.96 and 1 at 2.98 Å) [distorted cuboctahedron]", "Si": "4 Ir (2 at 2.40, 1 at 2.41 and 1 at 2.45 Å) and 5 Nb (1 at 2.68, 2 at 2.70 and 2 at 2.75 Å)"}, "shortest_distances_of_other_pairs_Å": {"Si–Si": 3.7}, "lowest_mixture_of_other_formulas": [{"formula": "Nb5Si3", "space_group": "I4/mcm", "share_of_atoms": 0.444, "formation_energy_eV_per_atom": -0.738, "structure_is_from": "the Materials Project"}, {"formula": "IrSi", "space_group": "Pnma", "share_of_atoms": 0.333, "formation_energy_eV_per_atom": -0.731, "structure_is_from": "the Materials Project"}, {"formula": "NbIr3", "space_group": "P6_3/mmc", "share_of_atoms": 0.222, "formation_energy_eV_per_atom": -0.687, "structure_is_by_analogy": true}], "energy_above_that_mixture_meV_per_atom": -209}, "measured": ["Measured at an unlisted temperature: a = 6.413 Å, b = 3.795 Å and c = 7.277 Å (Zeitschrift für Naturforschung B 56, 463, 2001; COD 7222610). The relaxed volume is 0.2% larger. In the measured cell, the relaxed fractional coordinates put every atom within 0.01 Å of its measured place.", "Measured: volume 14.76 Å³/atom (diffraction)."], "notes_on_the_results": {"notes": ["The NbIr₃ in the mixture lies 9 meV per atom below a measured form, which is in space group Pm-3m (COD 1538111).", "The relaxed crystal is itself among the listed phases, one from the Materials Project, and the Materials Project or the COD lists a sample in its space group.", "No lower state came from starting with parallel spins.", "It has no gap, as the valence and conduction bands overlap, by at least 0.45 eV.", "With spin–orbit coupling it has no gap, as the valence and conduction bands overlap by at least 0.36 eV. Without it there is none, as they overlap by at least 0.45 eV. The two overlaps come from different k-points, so a change in them needn't all be the coupling's."]}, "run_times": {"relaxation_and_ground_state": ["r²SCAN single point, 5 runs (12 atoms): from 6 s (200 k-points, light settings) to 33 s (200 k-points, spin-polarised, light settings) on 4 vCPUs (AMD EPYC), summing to 82 s.", "r²SCAN relaxation (12 atoms, 224 k-points, 6 steps): 38 s on 16 vCPUs (AMD EPYC).", "r²SCAN single point with band energies, 2 runs (12 atoms, 270 k-points): 14 s (bands at 238 k-points) and 36 s (bands at 693 k-points) on 16 vCPUs (AMD EPYC).", "r²SCAN single point with band energies, 2 runs (12 atoms, 270 k-points): 13 s (bands at 35 k-points) and 13 s (bands at 25 k-points) on 4 vCPUs (AMD EPYC).", "r²SCAN single point with density of states (12 atoms, 108 k-points, 864-point k-mesh for the density of states): 8 s on 16 vCPUs (AMD EPYC).", "r²SCAN+SOC single point with density of states (12 atoms, 108 k-points, 864-point k-mesh for the density of states): 1.7 min on 16 vCPUs (AMD EPYC).", "r²SCAN+SOC single point with band energies (12 atoms, 108 k-points, bands at 15 k-points): 29 s on 16 vCPUs (AMD EPYC).", "Together these used 68 vCPU-minutes."]}}